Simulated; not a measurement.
{"formula": "Bi4As2Se3", "space_group": "P-3m1", "property": "band gap", "method": {"name": "HSE06, without phonons or spin–orbit coupling, but for the values that name the coupling", "program": "dft", "known_error": "In our tests on 56 compounds of Tl, Pb or Bi, HSE06 without spin–orbit coupling missed the measured gap by 0.5 eV on average, and was usually too wide."}, "notes": ["The change that spin–orbit coupling makes to the gap is from HSE06 made self-consistent with it.", "In our tests on 16 gaps under 4 eV, HSE06 with the coupling was 0.2 eV narrower than measured on average, and it can be 1 eV narrower in an ionic crystal."], "caution": "Some of these results are doubtful; see the notes after them.", "values": {"band_gap_eV": 0.62, "gap_type": "direct", "valence_top_at": "Γ", "conduction_bottom_at": "Γ", "least_direct_gap_eV": 0.62, "band_gap_with_spin_orbit_eV": 0.0}, "structure": {"cell": {"a": 4.174, "c": 16.701}, "sites": [["Bi", "2c", 0, 0, 0.3271], ["Bi", "2d", "1/3", "2/3", 0.1155], ["As", "2d", "1/3", "2/3", 0.7899], ["Se", "1a", 0, 0, 0], ["Se", "2d", "1/3", "2/3", 0.4186]], "relaxed_in": "r²SCAN+rVV10", "starting_structure": "a calculated one from the Alexandria database"}, "ground_state": {"method": "r²SCAN+rVV10", "program": "dft", "energy_above_hull_meV_per_atom": 30, "band_gap_eV": 0.49, "band_gap_with_spin_orbit_eV": 0.0, "magnetic_order": "none"}, "notes_on_the_results": {"notes": ["With the coupling, any gap is under 0.05 eV."]}, "run_times": {"this_property": ["HSE06 single point with band energies, 2 runs (9 atoms): 1.8 min (36 k-points, bands at 7 k-points) and 2.3 min (98 k-points, bands at 5 k-points) on 16 vCPUs.", "HSE06+SOC single point with band energies (9 atoms, 36 k-points, bands at 2 k-points): 94 s on 32 vCPUs (AMD EPYC).", "Together these used 1.9 vCPU-hours."]}}